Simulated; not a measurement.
{"material": "Pca2₁ ZrO₂(210) on Fm-3m Al(111)", "what": "A dielectric film's permittivity, and the inverse capacitance of its ideal interface, calculated in r²SCAN+rVV10", "check_against_measurements": "The interface capacitance from this method failed its check against measurements, so it is only an ideal, abrupt interface's and shouldn't be taken for a real device's. On six measured capacitors it did worse than guessing, being about 60 m²/F too low for two of amorphous Al₂O₃, for which sapphire stood in, and from 7 too low to 9 too high for the others. The permittivities were far better than guessing, but also missed the bars that were set beforehand: the static one through a few crystals with soft modes, and the electronic one narrowly.", "cell": {"method": "Both lattices are from r²SCAN+rVV10 in VASP, and the electrode is strained to fit the film. This is the pair's smallest fit, whose faces needn't be those that would grow. The learned potential PET-MAD, with D3's dispersion, relaxed 32 placings and chose the endings and how the two lie. r²SCAN+rVV10 in our DFT code then relaxed the stack to 0.01 eV/Å, within any symmetry that it nearly had, and with the electrode's last 3 Å held where that potential left it. The DFT runs have no spin. It wasn't searched for unstable modes, and nothing tests whether the two would react.", "film": {"bulk_lattice_lengths_A": [5.272, 5.064, 5.085], "atoms": 108, "thickness_between_outer_atoms_A": 20.6, "plane_at_the_interface_before_relaxing": "2 O and 2 Zr"}, "electrode": {"bulk_lattice_lengths_A": [3.978, 3.978, 3.978], "atoms": 40, "thickness_between_outer_atoms_A": 9.7, "plane_at_the_interface_before_relaxing": "8 Al", "strain_in_the_plane": "+4.4% and +1.5%"}, "shortest_distance_across": "1.82 Å, from the electrode's Al to the film's O"}, "definitions": "The permittivity is along the film's normal. For a film of thickness t, 1/C per area is t/(ε ε₀) plus this one interface's inverse capacitance, and a capacitor's other interface adds its own. t counts from where the film would begin if all its atoms had the density of its middle, and each Å by which that plane is moved into the film adds 11.29/ε m²/F. A negative value only means that the film acts thinner than t. The added oxide thickness is the same quantity in Å of SiO₂. The electrode's imperfect screening is included. A small part of that, the Fermi level's rise within its bands, was worked out from its levels outside the program. Here t counts from 1.17 Å above the electrode's highest atom. Our DFT code's own output counts t from the input's dielectric_boundary, midway between the two sides, and lacks that small part, so it prints another value.", "with_relaxed_ions": {"method": "r²SCAN+rVV10, on 5×3 k-points with 0.15 eV of Gaussian smearing. A charged sheet over the film draws in 3×10¹² electrons per cm², and the values come from a straight line through the potential's change in the film. The ions relax in its field, at 0 K, with the film free along its normal and in shear but clamped in its plane. Constant forces cancel those that the first relaxation left.", "program": "Our DFT code (PAW, 500 eV)", "known_error": "The permittivity was a median of 4% from measurements at room temperature, on 39 crystals, but four of the five measured above 30 came out 18 to 110% too high. The inverse capacitance failed its check, and in trials on about 40 stacks a thicker film, a tighter relaxation or an electrode's finer k-mesh moved it by up to 0.8 m²/F, but for one that then fell into another structure.", "warnings": ["Some of these results are doubtful; see the notes after them."], "errors_from_the_lines_bend_and_any_leak_alone": {"permittivity": 0.3, "inverse_capacitance_m2_per_F": 0.08}, "static_permittivity": 22.6, "inverse_interface_capacitance_m2_per_F": 0.2, "added_oxide_thickness_A": 0.1, "notes_on_the_results": {"warnings": ["The gate stack's results may be inaccurate because the permittivity varies by 1.4% near the middle of the film. Use a thicker film of one material."]}}, "with_frozen_ions": {"method": "r²SCAN+rVV10, on 5×3 k-points with 0.15 eV of Gaussian smearing. A charged sheet over the film draws in 3×10¹² electrons per cm², and the values come from a straight line through the potential's change in the film. The ions are frozen.", "program": "Our DFT code (PAW, 500 eV)", "known_error": "The permittivity was 5% too high on average, against 36 measured crystals. This inverse capacitance wasn't compared with measurements. A k-mesh twice as fine moved it by up to 0.3 m²/F on ten electrodes. VASP repeated it within 0.5 on five of the six stacks that had a value in both codes.", "errors_from_the_lines_bend_and_any_leak_alone": {"permittivity": 0.004, "inverse_capacitance_m2_per_F": 0.02}, "electronic_permittivity": 5.0, "inverse_interface_capacitance_m2_per_F": 0.4, "added_oxide_thickness_A": 0.1}, "bulk_crystal": {"method": "The dielectric response of the film's bulk crystal in r²SCAN+rVV10, along the film's normal, at 0 K and in a fixed cell", "program": "our DFT code", "known_error": "Against measurements, the electronic value was 5% too high on average (41 crystals). The static one was a median of 5% off (43), but up to 60% too high where a mode is soft, and over three times too high in rutile.", "pressure_at_this_lattice_GPa": -0.3, "static_permittivity": 22.7, "electronic_permittivity": 5.02}, "structure": {"about": "As relaxed above. The first 108 atoms are the film's.", "cell_in_the_plane_A": [[5.085, 0.0], [0.0, 11.418]], "symbols": "O Zr Zr O O O O O O Zr Zr O O Zr Zr O O O O O O Zr Zr O O Zr Zr O O O O O O Zr Zr O O Zr Zr O O O O O O Zr Zr O O Zr Zr O O O O O O Zr Zr O O Zr Zr O O O O O O Zr Zr O O Zr Zr O O O O O O Zr Zr O O Zr Zr O O O O O O Zr Zr O O Zr Zr O O O O O O Zr Zr O Al Al Al Al Al Al Al Al Al Al Al Al Al Al Al Al Al Al Al Al Al Al Al Al Al Al Al Al Al Al Al Al Al Al Al Al Al Al Al Al", "positions_A": "0.87 1.98 37.62; 2.02 0.61 36.81; 0.09 6.29 36.99; 1.13 7.82 37.65; 1.31 4.69 36.85; 3.90 4.55 36.67; 0.85 10.43 36.66; 3.38 10.35 36.54; 3.44 7.04 36.24; 2.20 8.72 36.20; 0.07 3.05 36.11; 3.45 1.74 35.91; 0.91 6.60 35.17; 2.59 5.18 35.24; 4.80 10.69 34.96; 0.94 1.14 35.10; 1.07 9.10 34.51; 3.63 9.00 34.28; 1.28 3.68 34.43; 3.83 3.61 34.22; 3.15 11.46 33.88; 2.56 1.98 33.88; 4.96 7.50 33.57; 3.26 6.29 33.60; 0.59 10.92 32.88; 2.38 9.78 32.78; -0.03 3.88 32.54; 0.68 5.77 32.55; 1.22 2.17 32.26; 3.77 2.08 32.04; 1.17 8.21 32.03; 3.71 8.10 31.83; 3.22 4.50 31.57; 2.48 6.40 31.58; -0.06 0.55 31.29; 3.18 10.85 31.25; 0.67 3.95 30.50; 2.49 2.80 30.46; -0.07 8.35 30.18; 0.66 10.26 30.20; 1.20 6.65 29.89; 3.74 6.56 29.68; 1.20 1.29 29.72; 3.74 1.19 29.52; 3.20 9.00 29.23; 2.48 10.91 29.22; -0.06 5.04 28.94; 3.20 3.90 28.92; 0.66 8.44 28.15; 2.48 7.29 28.13; -0.06 1.43 27.85; 0.66 3.34 27.84; 1.20 11.16 27.55; 3.74 11.06 27.35; 1.20 5.77 27.37; 3.74 5.67 27.18; 3.21 2.08 26.89; 2.48 3.97 26.88; -0.06 9.54 26.60; 3.20 8.39 26.57; 0.66 1.51 25.81; 2.48 0.37 25.78; -0.06 5.92 25.51; 0.66 7.83 25.50; 1.20 4.22 25.22; 3.74 4.12 24.99; 1.20 10.27 25.05; 3.74 10.17 24.84; 3.22 6.57 24.52; 2.48 8.47 24.55; -0.06 2.60 24.26; 3.21 1.45 24.22; 0.68 6.01 23.49; 2.48 4.85 23.43; -0.06 10.43 23.17; 0.69 0.89 23.18; 1.18 8.75 22.89; 3.72 8.63 22.69; 1.20 3.33 22.72; 3.74 3.20 22.43; 3.26 11.07 22.14; 2.46 1.52 22.18; 4.98 7.07 21.96; 3.21 5.88 21.85; 0.73 10.57 21.13; 2.45 9.35 21.13; -0.03 3.47 20.81; 0.68 5.35 20.87; 1.23 1.85 20.54; 3.77 1.69 20.18; 1.14 7.82 20.47; 3.66 7.73 20.24; 3.48 4.23 19.58; 2.37 6.08 19.80; -0.03 0.16 19.52; 3.39 10.24 19.49; 0.93 3.69 18.77; 2.55 2.43 18.63; 4.81 8.05 18.58; 0.82 9.78 18.55; 0.96 6.48 18.26; 3.52 6.39 18.09; 1.37 0.83 18.21; 3.87 0.64 17.56; 3.68 8.93 17.08; 2.43 10.53 17.59; 4.77 4.90 17.67; 3.49 3.35 17.06; 2.02 3.23 6.00; 3.71 3.23 8.28; 2.85 4.65 10.51; 2.01 3.24 12.80; 3.63 3.32 15.23; 2.02 6.08 6.00; 3.71 6.09 8.28; 2.85 7.51 10.51; 1.96 6.08 12.74; 3.64 6.14 14.95; 4.56 4.65 6.00; 1.17 4.66 8.28; 0.29 6.09 10.54; 4.51 4.63 12.79; 1.08 4.67 15.00; 2.02 8.93 6.00; 3.71 8.94 8.28; 2.87 10.37 10.53; 2.05 8.93 12.79; 3.73 8.95 15.26; 4.56 7.51 6.00; 1.17 7.51 8.28; 0.31 8.96 10.55; 4.54 7.56 12.78; 1.15 7.51 14.99; 2.02 0.37 6.00; 3.71 0.38 8.28; 2.86 1.81 10.53; 2.01 0.37 12.76; 4.08 0.60 15.67; 4.56 10.36 6.00; 1.17 10.37 8.28; 0.30 0.38 10.56; 4.49 10.39 12.87; 1.21 10.35 14.94; 4.56 1.80 6.00; 1.17 1.81 8.28; 0.31 3.21 10.56; 4.51 1.80 12.90; 1.33 1.77 14.98"}, "run_times": ["structure search with the learned potential PET-MAD and D3 (148 atoms): 312 s on 16 vCPUs (AMD EPYC).", "r²SCAN+rVV10 relaxation of the stack in our DFT code (148 atoms): 384 s on 32 vCPUs (AMD EPYC).", "r²SCAN+rVV10 gating of the stack with frozen ions in our DFT code (148 atoms): 843 s on 16 vCPUs (AMD EPYC).", "r²SCAN+rVV10 gating of the stack with relaxed ions in our DFT code (148 atoms): 3,459 s on 32 vCPUs (AMD EPYC).", "r²SCAN+rVV10 dielectric response of the bulk crystal in our DFT code (12 atoms): 41 s on 16 vCPUs (AMD EPYC)."]}